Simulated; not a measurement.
{"series": "Na adatoms on faces of Ir", "what_changes": "the face", "about": "These values are gathered from the members' own records, and the series may have further members that aren't given here. A pair of members is compared in the methods that have both. The methods disagree on it if two put it in opposite orders, each by more than any stated margin, and it's otherwise too close to tell if one is within that margin. Signs are counted likewise. A percentage is null where the mean size is within the margin. Agreement between methods doesn't show that they're right.", "quantities": [{"quantity": "barrier for hopping, in the easiest direction, in eV", "methods_and_checks": ["Plane-wave PAW in the DFT code. Sites and paths were searched on a learned potential that was corrected to each member's first method, and were converged in every semilocal one, while any hybrid's values are single points. A barrier for hopping is the highest saddle on the lowest route that was found from the adatom's lowest site to a copy of it, less that site's energy. On flat faces, mostly of metals, r²SCAN+rVV10's barriers have a median error of 26% against 87 measurements, which misses our mark of 20%."], "members": [{"member": "Ir(100)", "r²SCAN+rVV10": 0.137, "PBEsol": 0.136, "RPBE": 0.132}, {"member": "Ir(110)", "note": "Its own record lists a doubt.", "PBEsol": 0.121, "r²SCAN+rVV10": 0.115, "RPBE": 0.115}, {"member": "Ir(111)", "r²SCAN+rVV10": 0.02, "PBEsol": 0.02, "RPBE": 0.019}], "agreement": {"margin": 0.02, "all methods": {"on_each_member's_sign": {"agree": 2, "disagree": 0, "too_close_to_tell": 1}, "on_each_pair's_order": {"agree": 2, "disagree": 0, "too_close_to_tell": 1}}, "PBEsol against r²SCAN+rVV10": {"on_each_member's_sign": {"agree": 2, "disagree": 0, "too_close_to_tell": 1}, "on_each_pair's_order": {"agree": 2, "disagree": 0, "too_close_to_tell": 1}, "mean_difference": 0.00167, "mean_absolute_difference_as_percent_of_the_mean_size": 2.6, "mean_absolute_difference_in_changes_between_members_as_percent_of_their_mean_size": 6.0}, "RPBE against r²SCAN+rVV10": {"on_each_member's_sign": {"agree": 2, "disagree": 0, "too_close_to_tell": 1}, "on_each_pair's_order": {"agree": 2, "disagree": 0, "too_close_to_tell": 1}, "mean_difference": -0.002, "mean_absolute_difference_as_percent_of_the_mean_size": 2.2, "mean_absolute_difference_in_changes_between_members_as_percent_of_their_mean_size": 4.3}}}, {"quantity": "adsorption energy, in eV", "methods_and_checks": ["Plane-wave PAW in the DFT code. Sites and paths were searched on a learned potential that was corrected to each member's first method, and were converged in every semilocal one, while any hybrid's values are single points. An adsorption energy is from the clean slab and the free atom, and is negative where the atom binds. Against 26 measured adsorption energies of metal atoms, nearly all on metals, r²SCAN+rVV10's median error is 26% (0.53 eV; always guessing the measured median gives 15%), and it binds too strongly in 21. That misses our mark of 10%."], "members": [{"member": "Ir(100)", "r²SCAN+rVV10": -3.218, "PBEsol": -3.052, "RPBE": -2.645}, {"member": "Ir(110)", "note": "Its own record lists a doubt.", "PBEsol": -2.743, "r²SCAN+rVV10": -2.812, "RPBE": -2.352}, {"member": "Ir(111)", "r²SCAN+rVV10": -2.853, "PBEsol": -2.747, "RPBE": -2.348}], "agreement": {"margin": 0.02, "all methods": {"on_each_member's_sign": {"agree": 3, "disagree": 0}, "on_each_pair's_order": {"agree": 2, "disagree": 0, "too_close_to_tell": 1}}, "PBEsol against r²SCAN+rVV10": {"on_each_member's_sign": {"agree": 3, "disagree": 0}, "on_each_pair's_order": {"agree": 2, "disagree": 0, "too_close_to_tell": 1}, "mean_difference": 0.114, "mean_absolute_difference_as_percent_of_the_mean_size": 3.8, "mean_absolute_difference_in_changes_between_members_as_percent_of_their_mean_size": 23.9}, "RPBE against r²SCAN+rVV10": {"on_each_member's_sign": {"agree": 3, "disagree": 0}, "on_each_pair's_order": {"agree": 2, "disagree": 0, "too_close_to_tell": 1}, "mean_difference": 0.513, "mean_absolute_difference_as_percent_of_the_mean_size": 17.3, "mean_absolute_difference_in_changes_between_members_as_percent_of_their_mean_size": 27.8}}}]}